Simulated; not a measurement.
{"formula": "CaSc2TiO6", "space_group": "R3", "property": "Pockels effect", "method": {"name": "r²SCAN perturbation theory for χ⁽²⁾, the Raman tensors, the Born charges and the vibrations at Γ, in a clamped cell at 0 K and at low optical frequency", "program": "The DFT code, with our own scripts for combining those by Veithen, Gonze and Ghosez's formula", "known_error": "In our tests on ten bulk crystals with gaps over 1.5 eV in r²SCAN, a main entry was typically 16% from the measured one and 0.6 to 1.3 times it, but three or four times off against films of AlN and GaN, and other entries were rougher."}, "notes": ["r is in Voigt's notation, with x along a and z along c. Symmetry gives the entries that aren't listed, and all change sign in the inverted crystal.", "Each largest value is over all polarisations of the light and directions of the field. The field's sense, which isn't given, is the one that makes r positive, and its parts' signs follow that.", "A field E changes the refractive index n by −n³rE/2.", "The remaining notes are on the crystal's structure and ground state.", "In a wide-gap oxide of Ti, V, Nb, Ta, Mo or W, the gap in r²SCAN is typically 0 to 15% below the measured edge of absorption, by our tests."], "structure": {"cell": {"a": 5.356, "c": 14.302}, "sites": [["Ca", "3a", 0, 0, 0], ["Sc", "3a", 0, 0, 0.2195], ["Sc", "3a", 0, 0, 0.7236], ["Ti", "3a", 0, 0, 0.5177], ["O", "9b", 0.0182, 0.3345, 0.1246], ["O", "9b", 0.0786, 0.7088, 0.2828]], "relaxed_in": "r²SCAN", "starting_structure": "a calculated one from the Alexandria database"}, "values": {"largest_r_pm_per_V": 5.13, "largest_n3r_pm_per_V": 49.4, "largest_n3r_over_the_permittivity_along_the_field_pm_per_V": 2.38, "of_the_largest_r": {"light_polarised": "at θ = 61° from z and φ = 5° from x", "field": "at θ = 68° from z and φ = −2° from x", "electrons_part_pm_per_V": 0.69, "ions_part_pm_per_V": 4.44, "clamped_permittivity_along_the_field": 20.8, "vibrations_that_give_most": [{"frequency_cm-1": 289, "part_pm_per_V": 1.42, "kinetic_energy": "54% on Sc, 31% on O and 13% on Ca"}, {"frequency_cm-1": 235, "part_pm_per_V": 0.98, "kinetic_energy": "40% on O, 29% on Ca, 20% on Sc and 11% on Ti"}, {"frequency_cm-1": 416, "part_pm_per_V": 0.69, "kinetic_energy": "81% on O and 14% on Ti"}]}, "r_pm_per_V": {"r11": -3.43, "r33": -2.57, "r51": -2.45, "r13": -1.77, "r22": 0.48, "r41": -0.32}, "electrons_parts_pm_per_V": {"r11": -0.62, "r33": 0.02, "r51": -0.22, "r13": -0.21, "r22": 0.21, "r41": 0.0}, "ions_parts_pm_per_V": {"r11": -2.81, "r33": -2.59, "r51": -2.22, "r13": -1.56, "r22": 0.27, "r41": -0.32}, "refractive_indices_for_light_polarised": {"across c": 2.145, "along c": 2.07}}, "ground_state": {"method": "r²SCAN", "program": "dft", "energy_above_hull_meV_per_atom": 74, "magnetic_order": "none"}, "notes_on_the_results": {"notes": ["The electrons' response keeps r²SCAN's own gap, which is about 4.0 eV on its k-mesh, though a mesh can miss the band edges. The cell is clamped, as above its acoustic resonances, so the part that a piezoelectric strain adds is left out.", "The product n³r is largest for about the same light and field as r.", "The ratio of n³r to the clamped permittivity along the field is largest for about the same light and field as r."]}, "run_times": {"this_property": ["r²SCAN DFPT Raman tensors and χ⁽²⁾ with their ground state (10 atoms, 3×3×3 k-mesh, 4×4×4 k-mesh for the density and further k-points of its own for the field's response): 35 s on 16 vCPUs (Intel Xeon).", "r²SCAN DFPT Γ-point phonons, permittivity and Born charges with their ground state (10 atoms, 98 k-points, further k-points of its own for the field's response): 20 s on 16 vCPUs (AMD EPYC).", "Together these used 15 vCPU-minutes."]}}